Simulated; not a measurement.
{"formula": "CsAuI4O12", "space_group": "P-1", "property": "refractive index and optical absorption", "method": {"name": "r²SCAN by independent particles, moved to HSE06's gap, without excitons, local fields, phonons or spin–orbit coupling", "program": "dft", "known_error": "In our tests on 54 crystals with direct gaps over 1.2 eV, it missed the refractive index measured below the gap by 3% on average, while Abbe numbers were about a quarter too high, and absorption near the edge was often only half the measured."}, "notes": ["Local fields, which are strong in a molecule or a molecular ion, would lower the index most along its bonds, and can halve the birefringence. If p, d or f levels of Au and I form a band edge, spin–orbit coupling mixes them, which can brighten a weak or forbidden transition, though not one that parity forbids, and can shrink the spread between polarisations.", "The onsets share the error of HSE06's gap. In our tests on 150 semiconductors to which it gave 1 to 4 eV, HSE06 missed the measured gap by 0.3 eV on average, and was up to about 1 eV too narrow in ionic ones.", "Coordinates of k are in the reciprocal axes of the conventional cell.", "The remaining notes are on the crystal's structure and ground state.", "In our tests on compounds of Rh, Ir, Pd, Pt or Au with oxygen or a halogen, the gap in r²SCAN was typically 30 to 50% narrower than HSE06's, which may itself be too wide."], "structure": {"cell": {"a": 7.753, "b": 7.965, "c": 10.977, "alpha": 75.13, "beta": 72.15, "gamma": 84.69}, "sites": [["Cs", "2i", 0.0529, 0.1813, 0.1428], ["Au", "2i", 0.4301, 0.9513, 0.7886], ["I", "2i", 0.2426, 0.3471, 0.7488], ["I", "2i", 0.2314, 0.7932, 0.4667], ["I", "2i", 0.2857, 0.287, 0.4145], ["I", "2i", 0.3374, 0.661, 0.1008], ["O", "2i", 0.047, 0.4127, 0.8631], ["O", "2i", 0.0581, 0.3125, 0.3991], ["O", "2i", 0.1368, 0.3215, 0.6276], ["O", "2i", 0.1782, 0.9815, 0.5342], ["O", "2i", 0.2222, 0.1097, 0.845], ["O", "2i", 0.3008, 0.7591, 0.9342], ["O", "2i", 0.2933, 0.8493, 0.1666], ["O", "2i", 0.3086, 0.6532, 0.5971], ["O", "2i", 0.3444, 0.5143, 0.3404], ["O", "2i", 0.3632, 0.2126, 0.2526], ["O", "2i", 0.4194, 0.3533, 0.9442], ["O", "2i", 0.4817, 0.8569, 0.3724]], "relaxed_in": "r²SCAN", "starting_structure": "a measured one from the Crystallography Open Database"}, "values": {"refractive_index_at_long_wavelengths": 2.04, "electronic_permittivity": 4.17, "refractive_index_at_589_nm": 2.12, "refractive_index_at_589_nm_by_polarisation": {"at 34° from a": 1.94, "at 33° from b": 2.19, "at 43° from c": 2.21}, "birefringence_at_long_wavelengths": 0.226, "birefringence_at_589_nm": 0.271, "abbe_number": 18, "onset_of_direct_absorption_at_1_per_μm_eV": 3.48, "onset_above_band_gap_eV": 0.06, "onset_of_direct_absorption_at_10_per_μm_eV": 3.61, "direct_absorption_at_589_nm_per_μm": 0, "efficiency_of_an_ideal_solar_cell_0.5_μm_thick_by_direct_absorption_percent": 1.3}, "ground_state": {"method": "r²SCAN", "program": "dft", "energy_above_hull_meV_per_atom": 0, "magnetic_order": "none"}, "notes_on_the_results": {"notes": ["Every transition is moved up by 1.06 eV, which makes the least direct gap 3.48 eV, as in HSE06. The band gap in HSE06 is 3.42 eV, and without phonons nothing is absorbed between the two.", "The transition across r²SCAN's least direct gap, at a point near k = (0.41, −0.42, 0.18), is weak: its Kane energy 2|p|²/m is 0.14 eV, as a mean over polarisations. The first transition at that point whose mean Kane energy is 1 eV or more lies 2.17 eV higher.", "Some polarisation reaches 1 per μm at 3.48 eV, and at 3.56 eV all of them do, a spread of 0.08 eV. The first polarisation lies at 39° from c and the last at 33° from b, 81° apart.", "Up to 10 eV, the mean ε₂, smoothed by 0.1 eV, has peaks of 2.0 at 4.7 eV, 5.6 at 6.0 eV and 5.1 at 6.9 eV.", "Spin–orbit coupling, which is left out, widens the band gap by 0.05 eV, but hardly changes the least direct one."]}, "run_times": {"this_property": ["HSE06 single point with band energies (36 atoms, 18 k-points, bands at 9 k-points): 62 s on 32 vCPUs (AMD EPYC).", "r²SCAN single point with independent-particle optics (36 atoms, 36 k-points, 293 bands, k·p interpolation between the k-points): 72 s on 16 vCPUs (AMD EPYC).", "r²SCAN single point with independent-particle optics (36 atoms, 36 k-points, 1 k-point for the optics, 55 empty bands): 35 s on 16 vCPUs (AMD EPYC).", "Together these used 62 vCPU-minutes."]}}